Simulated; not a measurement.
{"formula": "YVPt2Sn2", "space_group": "Pmn2_1", "property": "spin–orbit splittings at the band edges", "method": {"name": "r²SCAN with spin–orbit coupling", "program": "dft", "known_error": "In our tests on 11 semiconductors with no atom heavier than tellurium, r²SCAN's split-off energies were typically 5% under the measured ones (in Carrier and Wei, arXiv:cond-mat/0403409), while its gaps are usually too narrow, and its spin splittings have had only one test against measurement (Sakano et al., arXiv:1205.3005)."}, "notes": ["The bands, and so the gap, were made self-consistent with spin–orbit coupling, with no atom moved.", "Coordinates of k are in the reciprocal axes of the conventional cell.", "The remaining notes are on the crystal's structure and ground state.", "In an intermetallic compound, boride, carbide or silicide of a transition metal, the gap in r²SCAN can be too wide as well as too narrow."], "caution": "Some of these results are doubtful; see the notes after them.", "structure": {"cell": {"a": 4.481, "b": 8.932, "c": 6.383}, "sites": [["Y", "2a", 0, 0.1227, 0], ["V", "2a", 0, 0.62, 0.0131], ["Pt", "2a", 0, 0.3926, 0.2721], ["Pt", "2a", 0, 0.846, 0.2325], ["Sn", "2a", 0, 0.1343, 0.4928], ["Sn", "2a", 0, 0.6209, 0.5309]], "relaxed_in": "r²SCAN", "starting_structure": "a calculated one from the Open Quantum Materials Database"}, "values": {"r²SCAN_gap_without_the_coupling_eV": 0.41, "r²SCAN_gap_with_the_coupling_eV": 0.35, "valence_top_at": "Γ", "conduction_bottom_at": "near k = (0.48, 0, 0)", "valence_spin_splitting_meV": 0, "valence_spin_splitting_coefficient_α_eV_Å": 0.05, "conduction_spin_splitting_meV": 9, "conduction_spin_splitting_coefficient_α_eV_Å": 0.26}, "ground_state": {"method": "r²SCAN", "program": "dft", "energy_above_hull_meV_per_atom": 37, "magnetic_order": "none"}, "notes_on_the_results": {"notes": ["r²SCAN's gap with the coupling, 0.35 eV, is well under HSE06's with spin–orbit coupling, 0.79, which can make the spin splittings many times too large.", "Without the coupling, neither edge is a threefold level that lies clear of the other bands, so no split-off energy is given.", "Spins at the valence edge: the band's two branches lie within 1 meV of each other. Near Γ they part by 2αk, with a linear coefficient α of 0.05 eV Å along [0 1 0], under 0.05 along [1 0 0], and next to nothing at right angles to both. The spins mix Rashba's pattern with Dresselhaus's. Their component along any one axis makes up at most 87% of their squared length, with each direction of k weighted by its splitting squared. Rashba's pattern makes up 83% of the spins' squared length, with the same weights.", "Spins at the conduction edge: the band's two branches lie 8.8 meV apart. The edge lies 0.029 Å⁻¹ from the zone-boundary point k = (0.5, 0, 0), where time reversal makes them meet, and 3.3 meV lower than the band there. Near that point they part by 2αk, with a linear coefficient α of 0.26 eV Å along [1 0 0] and next to nothing across it. The spins keep mostly to one axis, along [0 1 0]. Their component along it makes up 100% of their squared length, with each direction of k weighted by its splitting squared. Rashba's pattern makes up 50% of the spins' squared length, with the same weights."]}, "run_times": {"this_property": ["r²SCAN+SOC single point with band energies (12 atoms, 60 k-points, with a search for the band edges over many further k-points): 68 s on 16 vCPUs (AMD EPYC)."]}}